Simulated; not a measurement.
{"step": "CH3C(C)CH* → CH3CC* + CH*", "face": "Mo(110)", "about": "Part of a network of reactions for the thermal atomic layer deposition of Mo on itself. The slab was cut from the crystal at rev-vdW-DF2's lattice (a = 3.149 Å), and is 6.7 Å thick, with its lowest 50% of atoms held. In rev-vdW-DF2's tests of this slab with Cl, CO and an adatom, a finer k-mesh than the energies' moved an energy of adsorption by up to 0.03 eV (1.5%), a wider cell (where the site was the same) by 0.02 eV (0.8%), and more held layers by 0.02 eV (0.9%), where the percentages are of those energies' mean size. ", "method": "Plane-wave PAW DFT in our DFT code. rev-vdW-DF2 made the structures and vibrations, from starts that learned potentials proposed, and r²SCAN+rVV10, optB88-vdW and RPBE are single points on those structures. optB88-vdW is close kin to rev-vdW-DF2, so their agreement shows little, and RPBE has no dispersion, so it binds large fragments too weakly. A star marks what is adsorbed. Each fragment is alone in its cell on a clean face, where a film that grows is crowded and rough. Energies are electronic, with no zero-point energy unless they say so. The slab is Mo64, with its lowest 32 atoms held, in a cell of 1.12 nm² by 25 Å, with a dipole correction. Its k-mesh is 2×2 shifted for structures and 3×3 for energies, which are extrapolated from a Gaussian smearing of 0.2 eV. Each energy had a search for lower electronic states. rev-vdW-DF2's also tested for a magnet, and the other methods have spin only where it found one. Wavenumbers are with the slab held still, so by the reduced mass the stretch of a bond to one of its atoms is too low, by up to about half where that atom is much the lighter. Reactants and products are each at their lowest found, and apart, from runs that aren't among those timed here. Atoms count as bonded within 1.22 times the sum of their covalent radii plus 0.1 Å, and hollows of different stacking aren't told apart.", "search": "The learned potential PET-MAD began 18 scans and 40 guesses with the bonds half made, and refined the lowest, which it also tried at 24 other places. Another learned potential climbed from 32 copies of the lowest tops. DFT tried 1 of the lowest paths, and a lower one may exist. Moves between sites and conformers are taken to be faster than the step. One calculator jumped between all these structures, which is the likely cause of any warning on its trajectory's energy.", "known_errors": ["Against 15 barriers of small molecules on Ru, Rh, Ir and NiAl, derived from measurements (three are those of functionals that match molecular beams, one of them RPBE), the mean absolute error was 0.41 eV (46% of the mean size) in rev-vdW-DF2, 0.50 (55%) in r²SCAN+rVV10, 0.35 (39%) in optB88-vdW and 0.16 (18%) in RPBE. On average rev-vdW-DF2 put the 7 from the gas 0.56 eV (77%) too low, the 5 splittings on the surface 0.29 eV (31%) too low and the 3 recombinations 0.28 eV (22%) too high. In rev-vdW-DF2, 29 differences between them of over 0.2 eV (0.87 on average) were 58% off, and 86% had the right sign. So rev-vdW-DF2 missed our pass mark (0.2 eV and 25%, with differences under 50% off and 85% right in sign). RPBE met it. Trends between faces are barely tested. No measured case had a halogen, a precursor or a large ligand, or was on Mo or a silicide.", "A random 162 steps were searched again on PET-MAD alone, about three times as hard and from another seed. In rev-vdW-DF2 its top was over 0.1 eV lower (about 14% of a typical barrier) in 24, and that much higher in 11. Only 10 of the lower ones were converged saddles that lead to the products, and those were at most 0.5 eV lower.", "As a test of the program alone, VASP made r²SCAN+rVV10 single points on the same structures for 1099 steps of smaller fragments without spin. Its barriers differed from our DFT code's by a mean 0.004 eV (0.6% of their mean size), and by at most 0.03."], "outcome": "The top is a saddle that was converged on DFT's forces, with a negative curvature along its mode. DFT relaxations from its two sides gave the structures before and after it. Those could stop at 0.05 eV/Å, so either may be a shelf and no true minimum.", "top_above_the_reactants_eV": {"rev-vdW-DF2": 0.49, "r²SCAN+rVV10": 0.48, "optB88-vdW": 0.5, "RPBE": 0.55, "range": "0.07 eV, 14% of their mean size (0.02 eV without RPBE)"}, "reaction_energy_eV": {"rev-vdW-DF2": -0.83, "r²SCAN+rVV10": -0.96, "optB88-vdW": -0.84, "RPBE": -0.83, "range": "0.13 eV, 15% of their mean size (0.13 eV without RPBE)", "signs": "agree"}, "rates": {"about": "By transition-state theory, at kT/h over the highest in free energy of the top and the two sides, with no tunnelling, diffusion or count of equivalent paths. Where two fragments meet, a constant is per site, and is to be multiplied by both coverages. The adsorbate's atoms vibrate harmonically on a rigid slab, with imaginary modes and those under 50 cm⁻¹ raised to that, which understates the entropy of what is loosely bound.", "°C": [200, 300, 400], "forward": {"rev-vdW-DF2_zero_point_change_to_the_top_eV": -0.06, "rev-vdW-DF2_prefactor_over_the_top_at_300_°C_per_s": "2.4e+12", "log10_rate_constant_per_s": {"rev-vdW-DF2": [7.7, 8.6, 9.2], "r²SCAN+rVV10": [7.8, 8.6, 9.2], "optB88-vdW": [7.6, 8.5, 9.1], "RPBE": [7.1, 8.1, 8.7], "range": [0.7, 0.5, 0.5], "range_without_RPBE": [0.2, 0.1, 0.1]}}, "backward": {"rev-vdW-DF2_zero_point_change_to_the_top_eV": 0.01, "rev-vdW-DF2_prefactor_over_the_top_at_300_°C_per_s": "3.6e+12", "log10_rate_constant_per_s": {"rev-vdW-DF2": [-1.5, 0.9, 2.7], "r²SCAN+rVV10": [-2.8, -0.1, 1.8], "optB88-vdW": [-1.7, 0.8, 2.5], "RPBE": [-2.2, 0.4, 2.2], "range": [1.3, 1.0, 0.9], "range_without_RPBE": [1.3, 1.0, 0.9]}}}, "in_rev-vdW-DF2": {"apart": {"CH3C(C)CH*": "C to 4 Mo; C to 2 Mo; C to 3 Mo", "CH*": "C to 4 Mo", "CH3CC*": "C to 3 Mo (×2)"}, "along_the_path": {"before": {"eV_against_the_top_on_the_structures_mesh": -0.24, "parting_C2–C3_Å": 1.5, "bonded": "C to 3 Mo (×3)"}, "top": {"eV_against_the_top_on_the_structures_mesh": 0.0, "parting_C2–C3_Å": 1.89, "bonded": "C to 3 Mo (×3)"}, "after": {"eV_against_the_top_on_the_structures_mesh": -0.77, "parting_C2–C3_Å": 2.74, "bonded": "C to 3 Mo (×2); C to 4 Mo"}}, "at_the_top": {"bonds_to_the_slab_Å": {"C1–Mo(s)": [2.04, 2.13, 2.14], "C2–Mo(s)": [2.32, 2.37, 2.48], "C3–Mo(s)": [2.12, 2.15, 2.29]}, "own_bonds_Å": {"C1–C2": 1.43, "C2–C3": 1.89, "C3–H4": 1.1, "C2–C5": 1.52, "C5–H6": 1.1, "C5–H7": 1.1, "C5–H8": 1.1}, "bader_charge_e": -1.84, "bader_charges_e": {"C1": -0.86, "C2": -0.31, "C3": -0.83, "H4": 0.07, "C5": 0.05, "H6": 0.02, "H7": 0.01, "H8": 0.02}, "work_function_eV": {"clean": 4.84, "with_it": 4.49}, "d_band_centre_of_the_bonded_atoms_when_clean_eV": -0.21, "largest_move_of_a_slab_atom_Å": 0.14, "wavenumbers_cm-1": "356i 128 182 208 289 305 365 406 482 549 596 668 883 894 995 1023 1209 1343 1420 1422 2926 2994 3001 3018", "structure_Å": "C1 0.00 0.00 1.31; C2 1.14 -0.75 1.75; C3 1.17 -2.61 1.39; H4 1.20 -2.94 2.44; C5 1.63 -0.65 3.18; H6 0.87 -1.03 3.88; H7 2.57 -1.20 3.33; H8 1.80 0.41 3.41; Mo(s) -1.33 0.98 0.11; Mo(s) -0.44 -1.66 0.06; Mo(s) 1.49 0.88 0.06; Mo(s) 2.50 -1.61 0.07; Mo(s) 0.55 -4.19 0.06"}}, "run_times": ["a search for a fragment's poses with the learned potential PET-MAD (72 atoms): 331 s on 16 vCPUs (AMD EPYC).", "a search for a step's saddles with the learned potential PET-MAD (72 atoms): 275 s on 16 vCPUs (AMD EPYC).", "rev-vdW-DF2 search for a saddle and its ends in our DFT code, with the learned potential PET-MAD choosing the steps (72 atoms): 535 s on 16 vCPUs (AMD EPYC).", "rev-vdW-DF2 relaxation of a slab in our DFT code (64 atoms): 29 s on 16 vCPUs (AMD EPYC).", "rev-vdW-DF2 single point on a slab in our DFT code, with a search for lower electronic states, 3 runs (64 to 72 atoms): 20 to 422 s each on 16 vCPUs (AMD EPYC).", "r²SCAN+rVV10 single point on a slab in our DFT code, with a search for lower electronic states, 2 runs (64 to 72 atoms): 166 to 221 s each on 16 vCPUs (AMD EPYC).", "optB88-vdW single point on a slab in our DFT code, with a search for lower electronic states, 2 runs (64 to 72 atoms): 41 to 80 s each on 16 vCPUs (AMD EPYC).", "RPBE single point on a slab in our DFT code, with a search for lower electronic states, 2 runs (64 to 72 atoms): 45 to 64 s each on 16 vCPUs (AMD EPYC).", "searches for saddles and their ends with a learned potential, and not DFT (72 atoms): 18 s on one shared H100.", "rev-vdW-DF2 force constants of an adsorbate by finite differences in our DFT code, 2 runs (72 atoms): 403 to 507 s each on 16 vCPUs (AMD EPYC)."]}